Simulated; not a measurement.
{"formula": "MgSn3Te4", "space_group": "P4/mmm", "property": "surface energy and work function", "of": {"face": "(0 0 1)", "terminations": ["Sn, with Te at 0.09 Å beneath it as cut", "SnTe, with Sn at 3.15 Å beneath it as cut"]}, "method": {"name": "r²SCAN+rVV10 on a slab", "program": "dft", "known_error": "In our r²SCAN tests, work functions were 0.2 eV too low on average and up to 0.7 (37 faces of 16 crystals), and five elements' mean surface energies within 21% of measurement; compounds' are untested."}, "notes": ["The surface stress is rough: in our test on one face of a metal, it went from 0.8 to 1.9 N/m with the mesh and the thickness.", "The cut breaks 10.2 Sn–Te (3.15 to 3.25 Å) bonds per nm², for the two new faces together.", "The slab's two sides differ, so its energy and stress are their means, and any pair of numbers is in the order of the terminations.", "The slab is bare and stoichiometric. A learned potential (PET-OMat) chose its cut and starting positions, from which r²SCAN+rVV10 relaxed it, with its middle held. A reconstruction may have been missed, and no other thickness was tried.", "The values leave out spin–orbit coupling."], "caution": "Some of these results are doubtful; see the notes after them.", "values": {"mean_surface_energy_J_per_m2": 0.32, "work_function_eV": null, "mean_tensile_surface_stress_averaged_over_directions_N_per_m": -0.2, "outer_atoms_move_out_from_slab_middle_A": [{"Sn": -0.11}, {"Sn": -0.24, "Te": -0.11}]}, "structure": {"cell": {"a": 4.432, "c": 12.427}, "sites": [["Mg", "1a", 0, 0, 0], ["Sn", "1b", 0, 0, 0.5], ["Sn", "2h", 0.5, 0.5, 0.2464], ["Te", "1c", 0.5, 0.5, 0], ["Te", "1d", 0.5, 0.5, 0.5], ["Te", "2g", 0, 0, 0.2389]], "relaxed_in": "r²SCAN+rVV10", "starting_structure": "a calculated one from the Alexandria database", "slab": {"atoms": 8, "thickness_A": 12.4, "surface_cell": {"a": 4.43, "b": 4.43, "gamma": 90.0}}}, "ground_state": {"method": "r²SCAN+rVV10", "program": "dft", "energy_above_hull_meV_per_atom": 32, "magnetic_order": "none"}, "notes_on_the_results": {"notes": ["The crystal has next to no gap, but the slab has one of 0.54 eV, and its Fermi level is taken at the middle of that. So its levels are unreliable, and aren't given as values.", "The atoms of so soft a crystal can stay where the learned potential left them, with forces under the limit, so the outer atoms' moves are unsure.", "Another cut of this face gives 0.35 J/m²."]}, "run_times": {"this_property": ["The learned potential PET-OMat, first guess at the structure, which DFT may not use (8 atoms): 11 s on 4 vCPUs (AMD EPYC).", "The learned potential PET-OMat, screening and relaxations of candidate slabs, 3 runs (at most 112 atoms): from 36 s (1 face) to 3.2 min (14 faces) on 16 vCPUs, summing to 4.4 min.", "r²SCAN+rVV10 relaxation in a fixed cell, 5 runs (cell with vacuum): from 10 s (8 atoms, 81 k-points, 4 steps) to 59 s (24 atoms, 27 k-points, 6 steps) on 16 vCPUs, summing to 2.9 min.", "r²SCAN+rVV10 single point, 8 runs: from 11 s (8 atoms, 1,014 k-points) to 64 s (24 atoms, 65 k-points, cell with vacuum) on 16 vCPUs, summing to 4.3 min.", "r²SCAN+rVV10 single point (8 atoms, 169 k-points, cell with vacuum): 32 s on 4 vCPUs (Intel Xeon).", "r²SCAN+rVV10 single point with band energies, 5 runs (cell with vacuum): from 17 s (8 atoms, 169 k-points, bands at 23 k-points) to 64 s (24 atoms, 65 k-points, bands at 21 k-points) on 16 vCPUs (AMD EPYC), summing to 4.0 min.", "Together these used 4.2 vCPU-hours.", "These runs were for 5 cuts of its faces together."]}}